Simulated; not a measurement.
{"formula": "BaSm2PtO5", "space_group": "P4/mbm", "property": "lattice thermal conductivity", "of": {"temperature_K": 300}, "method": {"name": "the phonons' Boltzmann equation with three-phonon, four-phonon and isotope scattering, and wave-like tunnelling between branches, on forces from r²SCAN", "program": "Our DFT code, phono3py 4.13 and FourPhonon 1.3, with our own scripts for the force constants", "known_error": "In our test of r²SCAN near 300 K on 44 crystals that are bonded in three dimensions, it lay typically 13% above single crystals' measured values and 50% above polycrystals', and one in ten was off by a factor of 2."}, "notes": ["The conductivity is a mean over directions, for the perfect lattice as it is at 0 K, whether or not that survives to this temperature.", "The force constants were fitted to the forces in 66 randomly displaced supercells, with Born charges found by perturbation theory in our DFT code with r²SCAN.", "The strongest bonds set the cubic forces' share, which says little of a loosely held atom.", "The carriers' medians are weighted by the heat that each mode carries, and that of the free path needn't be the product of the other two. These medians follow whichever modes still carry the heat, so more scattering can raise them.", "Branches are counted from the lowest at each wavevector.", "The phonons' mesh has 441 wavevectors, and a listed mode's share of the heat is that of all its equivalent wavevectors together. The modes nearest Γ also stand for the longer waves that the mesh misses, so their shares, and those of the lowest frequencies, depend on the mesh.", "Tunnelling between branches is in the conductivity, and is left out of the shares of the heat and of the medians.", "The 4f levels of Sm, which scatter phonons and hold heat in a real crystal, are left out.", "Wavevectors q are in the reciprocal axes of the conventional cell.", "Our tests of these vibrations against measurement had no crystal with a partly filled 4f shell in the core.", "The values leave out spin–orbit coupling.", "The remaining notes are on the crystal's structure and ground state.", "Sm is calculated as trivalent, with its 4f electrons held in the core, so their moment and levels are left out. Its PAW file is pslibrary's, regenerated with an added f projector that was set by agreement with VASP.", "Sm's empty 4f level may really lie below the conduction band, and narrow the gap.", "The gap in r²SCAN is usually too narrow, unless a real 4f level lies inside it.", "With spin–orbit coupling a gap in r²SCAN is usually too narrow, so it needn't be nearer the real one than the gap without.", "The ground state's values with spin–orbit coupling are our DFT code's without it, plus the changes that VASP finds in r²SCAN, since our DFT code can't add it with our PAW files that hold 4f electrons in the core."], "caution": "The crystal's structure or ground state is in some doubt; see the notes after the results.", "values": {"conductivity_W_per_m_K": 3.2, "conductivity_by_axis_W_per_m_K": {"a": 2.9, "b": 2.9, "c": 3.7}, "isotopically_pure_conductivity_W_per_m_K": 3.2, "conductivity_in_100_nm_grains_W_per_m_K": 2.6, "conductivity_by_axis_within_one_100_nm_grain_W_per_m_K": {"a": 2.4, "b": 2.4, "c": 3.0}, "frequency_below_which_heat_is_carried_in_100_nm_grains_cm-1": {"50%": 79, "90%": 338}, "percent_of_heat_by_the_lowest_three_branches_in_100_nm_grains": 48, "lattice_thermal_diffusivity_mm2_per_s": 1.3, "isochoric_heat_capacity_MJ_per_m3_K": 2.38, "heat_carriers": {"median_free_path_nm": 12, "median_speed_km_per_s": 2.4, "median_lifetime_ps": 5.6, "percent_of_heat_capacity_that_carries_half_the_heat": 1.6}, "frequency_below_which_heat_is_carried_cm-1": {"50%": 62, "90%": 298}, "percent_of_heat_by_frequency_cm-1": {"0 to 50": 40, "50 to 100": 26, "100 to 150": 11, "150 to 200": 7, "200 to 250": 4, "250 to 300": 3, "300 to 350": 2, "350 to 400": 2, "400 to 450": 1, "over 450": 5}, "percent_of_heat_by_branch": {"1": 15, "2": 22, "3": 21, "4": 2, "5": 1, "6": 1, "7 to 54": 39}, "modes_that_carry_the_most_heat": [{"branch": 3, "at": "q = (0, 0, 1/9)", "equivalent_wavevectors": 2, "frequency_cm-1": 34, "speed_km_per_s": 5.3, "lifetime_ps": 36, "percent_of_heat": 4.2}, {"branch": 3, "at": "q = (1/7, 0, 0)", "equivalent_wavevectors": 4, "frequency_cm-1": 34, "speed_km_per_s": 4.7, "lifetime_ps": 17, "percent_of_heat": 3.8}, {"branch": 3, "at": "q = (1/7, 0, 1/9)", "equivalent_wavevectors": 8, "frequency_cm-1": 45, "speed_km_per_s": 4.6, "lifetime_ps": 11, "percent_of_heat": 3.6}, {"branch": 2, "at": "q = (1/7, 0, 0)", "equivalent_wavevectors": 4, "frequency_cm-1": 21, "speed_km_per_s": 2.9, "lifetime_ps": 42, "percent_of_heat": 3.5}, {"branch": 2, "at": "q = (1/7, 0, 1/9)", "equivalent_wavevectors": 8, "frequency_cm-1": 27, "speed_km_per_s": 2.8, "lifetime_ps": 27, "percent_of_heat": 3.4}, {"branch": 2, "at": "q = (1/7, 1/7, 1/9)", "equivalent_wavevectors": 8, "frequency_cm-1": 33, "speed_km_per_s": 2.7, "lifetime_ps": 19, "percent_of_heat": 2.1}, {"branch": 1, "at": "q = (1/7, 0, 1/9)", "equivalent_wavevectors": 8, "frequency_cm-1": 25, "speed_km_per_s": 2.6, "lifetime_ps": 18, "percent_of_heat": 2.1}, {"branch": 3, "at": "q = (1/7, 1/7, 1/9)", "equivalent_wavevectors": 8, "frequency_cm-1": 57, "speed_km_per_s": 4.2, "lifetime_ps": 7.5, "percent_of_heat": 2.0}], "heat_capacity_weighted_anharmonic_linewidth_percent_of_frequency": 2.9, "cubic_forces_at_classical_thermal_displacements_percent_of_harmonic": 16, "four_phonon_percent_of_heat_carrying_phonons_scattering": 10, "tunnelling_percent_of_conductivity": 14}, "structure": {"cell": {"a": 6.683, "c": 5.915}, "sites": [["Ba", "2a", 0, 0, 0], ["Sm", "4h", 0.1734, 0.6734, 0.5], ["Pt", "2d", 0, 0.5, 0], ["O", "2b", 0, 0, 0.5], ["O", "8k", 0.3603, 0.8603, 0.256]], "relaxed_in": "r²SCAN", "starting_structure": "a measured one from the Crystallography Open Database"}, "ground_state": {"method": "r²SCAN", "program": "our DFT code", "energy_above_hull_meV_per_atom": 0, "magnetic_order_without_4f_moments": "none"}, "notes_on_the_results": {"notes": ["The conductivity would be 10% higher without four-phonon scattering, and unchanged in the relaxation-time approximation.", "Our own correction for the longest sound waves, which phono3py's mesh samples poorly, gives 10% of the conductivity.", "The grains' walls are taken to scatter every phonon. The conductivity in grains includes 0.45 W/(m K) of tunnelling, which was calculated again with the walls' scattering added to the modes' widths. The values by axis within one grain include tunnelling.", "Tunnelling isn't calculated again for the mean values without four-phonon scattering and with one isotope of each element, but is held at 0.45 W/(m K).", "By the fitted force constants, the lowest optical mode at Γ is 80 cm⁻¹, moving the atoms mostly perpendicular to c, with 100% of its kinetic energy on Sm; and the lowest mode of the waves that double the cell, at X, is 58 cm⁻¹, moving the atoms mostly along c, with 44% of its kinetic energy on Ba, 35% on Sm and 14% on Pt. A mode can be low because its atoms are heavy, so these shares needn't show which atom is held most loosely.", "A separate calculation of its harmonic spectrum, by frozen waves, found no imaginary mode at its own wavevectors.", "The remaining notes are on the crystal's structure and ground state.", "The ground state's band edges weren't searched for again with spin–orbit coupling, so its gap with that may be too wide."]}, "run_times": {"this_property": ["Drawing of randomly displaced supercells: 2 s on 4 vCPUs (AMD EPYC).", "Our DFT code, r²SCAN single point, 64 runs: from 9 s (72 atoms, 4 k-points) to 31 s (90 atoms, 2×2×2 k-mesh) on 16 vCPUs (AMD EPYC), summing to 16 min.", "Our DFT code, r²SCAN single point, 6 runs (54 atoms, 4 k-points): 18 to 21 s each on 4 vCPUs (AMD EPYC), summing to 2.0 min.", "Our DFT code, r²SCAN DFPT permittivity and Born charges with their ground state (18 atoms, 36 k-points, 128-point k-mesh for the field's response in a reduced basis): 2.0 min on 16 vCPUs (AMD EPYC).", "phono3py and FourPhonon, phonon Boltzmann transport with three-phonon scattering and randomly sampled four-phonon processes, after a fit of force constants to given forces (18 atoms, 441 three-phonon q-points): 3.4 min on 16 vCPUs (AMD EPYC).", "Together these used 6.0 vCPU-hours."]}}